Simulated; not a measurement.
{"formula": "Y4PTe3", "space_group": "I4/mmm", "property": "Bader charges", "method": {"name": "r²SCAN+rVV10, with Bader's analysis of the density", "program": "our DFT code", "known_error": "In our tests on over 100 crystals, our DFT code's and VASP's mean charges of an element differed by 0.01 e in the median, and by about 0.3 e at most, in perchlorates, where our DFT code's match a calculation with all the electrons."}, "notes": ["Sites are numbered by element in the order of the structure's list, and are given only where an element's atoms differ by 0.05 e or more.", "A Bader charge is not an oxidation state: in a salt it's usually smaller, and in an alloy it also counts how the atoms share the space.", "Our own script averages the atoms' charges, and gives any maximum of the density on a bond between two like atoms of a non-metal or metalloid to those atoms.", "Electrons between the atoms, as in an electride, count as an atom's unless the density has a maximum there.", "The values leave out spin–orbit coupling."], "structure": {"cell": {"a": 6.017, "c": 12.168}, "sites": [["Y", "4c", 0, 0.5, 0], ["Y", "4e", 0, 0, 0.2215], ["P", "2a", 0, 0, 0], ["Te", "2b", 0, 0, 0.5], ["Te", "4d", 0, 0.5, 0.25]], "relaxed_in": "r²SCAN+rVV10", "starting_structure": "a calculated one from the Alexandria database"}, "values": {"mean_charges_e": {"Y": 1.68, "P": -2.09, "Te": -1.54}, "charges_of_unlike_sites_e": {"Y1": 1.7, "Y2": 1.65, "Te1": -1.48, "Te2": -1.57}, "mean_basin_volumes_Å3": {"Y": 16.8, "P": 34.1, "Te": 39.7}}, "ground_state": {"method": "r²SCAN+rVV10", "program": "our DFT code", "energy_above_hull_meV_per_atom": 79, "magnetic_order": "none"}, "run_times": {"this_property": ["Our DFT code, r²SCAN+rVV10 single point with Bader charges (8 atoms, 392 k-points): 18 s on 4 vCPUs (AMD EPYC)."]}}